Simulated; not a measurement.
{"formula": "YHfAu4", "space_group": "P4/mmm", "property": "surface energy and work function", "of": {"face": "(1 1 0)", "termination": "YHfAu4, with YHfAu4 at 2.56 Å beneath it as cut"}, "method": {"name": "r²SCAN on a slab", "program": "dft", "known_error": "In our r²SCAN tests, work functions were 0.2 eV too low on average and up to 0.7 (37 faces of 16 crystals), and five elements' mean surface energies within 21% of measurement; compounds' are untested."}, "notes": ["The surface stress is rough: in our test on one face of a metal, it went from 0.8 to 1.9 N/m with the mesh and the thickness.", "The slab is bare and stoichiometric. A learned potential (PET-OMat) chose its cut and starting positions, from which r²SCAN relaxed it. A reconstruction may have been missed, and no other thickness was tried.", "The values leave out spin–orbit coupling."], "structure": {"cell": {"a": 3.623, "c": 8.908}, "sites": [["Y", "1a", 0, 0, 0], ["Hf", "1d", 0.5, 0.5, 0.5], ["Au", "2g", 0, 0, 0.341], ["Au", "2h", 0.5, 0.5, 0.1762]], "relaxed_in": "r²SCAN", "starting_structure": "a calculated one from the Open Quantum Materials Database", "slab": {"atoms": 30, "thickness_A": 12.8, "surface_cell": {"a": 5.12, "b": 8.91, "gamma": 90.0}}}, "values": {"surface_energy_J_per_m2": 1.12, "work_function_eV": 4.12, "tensile_surface_stress_averaged_over_directions_N_per_m": 2.6, "outer_atoms_move_out_from_slab_middle_A": {"Y": 0.24, "Hf": -0.2, "Au": {"least": -0.11, "greatest": 0.11}}}, "ground_state": {"method": "r²SCAN", "program": "dft", "energy_above_hull_meV_per_atom": 3, "magnetic_order": "none"}, "notes_on_the_results": {"notes": ["The cut breaks 8.8 Au–Au (2.95 Å), 8.8 Hf–Au (2.93 Å), 8.8 Y–Au (3.00 Å), 4.4 Hf–Hf (3.62 Å) and 4.4 Y–Y (3.62 Å) bonds per nm², for the two new faces together."]}, "run_times": {"this_property": ["The learned potential PET-OMat, first guess at the structure, which DFT may not use (6 atoms): 10 s on 4 vCPUs (AMD EPYC).", "The learned potential PET-OMat, screening and relaxations of candidate slabs, 3 runs (at most 112 atoms): from 29 s (1 face) to 3.4 min (14 faces) on 16 vCPUs (AMD EPYC), summing to 4.7 min.", "r²SCAN relaxation in a fixed cell, 6 runs (cell with vacuum): from 16 s (12 atoms, 100 k-points, 4 steps) to 97 s (48 atoms, 25 k-points, 5 steps) on 16 vCPUs, summing to 4.6 min.", "r²SCAN single point, 8 runs: from 25 s (12 atoms, 960 k-points) to 2.3 min (48 atoms, 56 k-points, cell with vacuum) on 16 vCPUs, summing to 7.9 min.", "r²SCAN single point, 4 runs: from 30 s (6 atoms, 1,800 k-points) to 83 s (6 atoms, 2,002 k-points) on 4 vCPUs (Intel Xeon), summing to 3.9 min.", "Together these used 4.9 vCPU-hours.", "These runs were for 6 cuts of its faces together."]}}